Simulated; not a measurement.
{"formula": "Zn2InAsO6", "space_group": "C2/c", "property": "effective masses", "method": {"name": "r²SCAN without spin–orbit coupling or phonons, as the bare bands' conductivity masses, averaged over each edge's carriers at 300 K", "program": "The DFT code and BoltzTraP2 26.3.1", "known_error": "We have no test on bands as narrow as its holes', whose masses depend strongly on the functional, and whose real carriers often hop as small polarons, while in our tests the electrons' masses of 12 semiconductors were 8% off HSE06's."}, "notes": ["A carrier's mass is the harmonic mean over directions.", "The distance to the next band is the least at one k-point, among the states within 0.1 eV of the edge.", "Coordinates of k are in the reciprocal axes of the conventional cell.", "The remaining notes are on the crystal's structure and ground state.", "The gap of an oxide of Zn, Cd, In or tetravalent Sn in r²SCAN is often half the real one."], "structure": {"cell": {"a": 9.449, "b": 9.029, "c": 5.34, "beta": 97.03}, "sites": [["Zn", "8f", 0.1768, 0.0937, 0.2956], ["In", "4e", 0, 0.4096, 0.25], ["As", "4e", 0, 0.7735, 0.25], ["O", "8f", 0.1026, 0.2453, 0.0578], ["O", "8f", 0.1126, 0.3956, 0.6337], ["O", "8f", 0.1236, 0.0983, 0.6407]], "relaxed_in": "r²SCAN", "starting_structure": "a calculated one from the Alexandria database"}, "values": {"electron_mass_mₑ": 0.25, "electron_masses_by_direction_mₑ": {"along [101]": 0.26, "across that direction": 0.24}, "electron_density_of_states_mass_mₑ": 0.24, "effective_density_of_conduction_states_at_300_K_per_cm3": 2.9e+18, "conduction_bottom_at": "Γ", "distance_to_the_next_conduction_band_eV": 2.92, "hole_mass_mₑ": 3.6, "hole_masses_by_direction_mₑ": {"at 6° from [10−1]": 2.7, "along b": 3.7, "at 22° from the normal to the ab plane": 5.2}, "hole_density_of_states_mass_mₑ": 4.1, "effective_density_of_valence_states_at_300_K_per_cm3": 2.1e+20, "valence_top_at": "zone-boundary point k = (1, 0, 0)", "distance_to_the_next_valence_band_eV": 0.0}, "ground_state": {"method": "r²SCAN", "program": "dft", "energy_above_hull_meV_per_atom": 50, "magnetic_order": "none"}, "run_times": {"this_property": ["r²SCAN single point with band energies, 5 runs (20 atoms, 48 k-points): from 9 s (bands at 78 k-points) to 24 s (bands at 320 k-points) on 16 vCPUs (AMD EPYC), summing to 79 s.", "BoltzTraP2, band interpolation and Boltzmann transport (20 atoms, 7 bands, 587 irreducible k-points): 10 s on 4 vCPUs (AMD EPYC).", "Together these used 22 vCPU-minutes."]}}